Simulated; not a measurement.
{"formula": "Ca2HfZrAs4", "space_group": "P2/m", "property": "relaxed structure and formation energy", "method": {"name": "r²SCAN", "program": "dft", "known_error": "On compounds other than oxides and halides in our tests, it missed measured formation enthalpies by 0.06 eV per atom and volumes by 1.6% on average. Its competing phases and elements may have used one too. Put on one zero, their energies agreed within 0.13 meV per atom in nine of ten, but about one magnetic run in fifty ended in another state."}, "notes": ["A learned potential took the relaxation's first steps, and DFT finished it. No distortion of lower symmetry was looked for, except any that an order of spins or orbitals brings, so the crystal may be unstable against one.", "The values with spin–orbit coupling rest on a further run, with no atom moved. All the others leave it out.", "The hull is built from a list of measured and predicted phases of these elements, in the same method. Most of those were relaxed by a learned potential and then loosely by DFT, which in a few left the potential's cell as it was.", "In our tests the cohesive energies of 22 transition metals missed by 0.4 eV per atom on average, and a compound carries its elements' errors in proportion.", "The states at the Fermi level are averaged over about 0.1 eV.", "A label such as Ca1 counts that element's sites, in the structure's order.", "Through its 6 As, Ca1 shares edges with 6 Ca, 4 Hf and 2 Zr, and corners with 6 Zr. Through its 6 As, Ca2 shares edges with 6 Ca, 2 Hf and 4 Zr, and corners with 6 Hf. Through its 6 As, Hf shares edges with 6 Ca, 2 Hf and 4 Zr, and corners with 6 Ca. Through its 6 As, Zr shares edges with 6 Ca, 4 Hf and 2 Zr, and corners with 6 Ca.", "Our list of phases has no other structure of this formula, so none was compared."], "values": {"formation_energy_eV_per_atom": -1.382, "energy_above_hull_meV_per_atom": 1, "cohesive_energy_eV_per_atom": 4.84, "band_gap_eV": 0.0, "states_at_fermi_level_per_eV_per_atom": 0.12, "unenhanced_sommerfeld_coefficient_mJ_per_K2_per_mol_of_atoms": 0.27, "density_g_per_cm3": 5.88, "volume_Å3_per_atom": 22.93, "magnetic_order": "none", "formation_energy_with_spin_orbit_eV_per_atom": -1.382, "band_gap_with_spin_orbit_eV": 0.0, "states_at_fermi_level_with_spin_orbit_per_eV_per_atom": 0.12, "dimensions_of_bonding": 3, "is_polar": false, "nearest_neighbours_Å": {"Hf–As": 2.74, "Zr–As": 2.75, "Ca–As": 2.94}, "neighbours": {"Ca1": "6 As at 2.94 Å [CaAs₆ octahedron, angles 84 to 96°]", "Ca2": "6 As at 2.95 Å [CaAs₆ octahedron, angles 84 to 96°]", "Hf": "6 As at 2.74 Å [HfAs₆ octahedron]", "Zr": "6 As at 2.75 Å [ZrAs₆ octahedron]", "As1": "2 Hf at 2.74 Å, 1 Zr at 2.75 Å and 3 Ca (1 at 2.94 and 2 at 2.95 Å)", "As2": "1 Hf at 2.74 Å, 2 Zr at 2.75 Å and 3 Ca (2 at 2.94 and 1 at 2.95 Å)"}, "shortest_distances_of_other_pairs_Å": {"Ca–Ca": 3.95, "Hf–Hf": 3.95, "Zr–Zr": 3.95, "Hf–Zr": 3.95}, "lowest_mixture_of_other_formulas": [{"formula": "CaHfAs2", "space_group": "R-3m", "share_of_atoms": 0.5, "formation_energy_eV_per_atom": -1.358, "structure_is_from": "Alexandria"}, {"formula": "CaZrAs2", "space_group": "R-3m", "share_of_atoms": 0.5, "formation_energy_eV_per_atom": -1.407, "structure_is_from": "Alexandria"}], "energy_above_that_mixture_meV_per_atom": 1}, "structure": {"cell": {"a": 6.848, "b": 3.953, "c": 7.15, "beta": 108.61}, "sites": [["Ca", "1a", 0, 0, 0], ["Ca", "1e", 0.5, 0.5, 0], ["Hf", "1f", 0, 0.5, 0.5], ["Zr", "1g", 0.5, 0, 0.5], ["As", "2m", 0.2395, 0, 0.7245], ["As", "2n", 0.2562, 0.5, 0.2744]], "relaxed_in": "r²SCAN", "before_relaxation": {"source": "a calculated one from the Alexandria database", "space_group": "P2/m", "cell": {"a": 6.844, "b": 3.962, "c": 7.191, "beta": 108.52}, "sites": [["Ca", "1a", 0, 0, 0], ["Ca", "1e", 0.5, 0.5, 0], ["Hf", "1f", 0, 0.5, 0.5], ["Zr", "1g", 0.5, 0, 0.5], ["As", "2m", 0.2395, 0, 0.725], ["As", "2n", 0.2557, 0.5, 0.2737]]}}, "notes_on_the_results": {"notes": ["The formation energy is relative to fcc Ca, hcp Hf, ω-Zr (lower in r²SCAN than its usual form) and black As (not its usual form).", "No moments survive from a start with parallel spins.", "Its electrons could fill whole bands, but these overlap the next by at least 0.83 eV."]}, "run_times": {"relaxation_and_ground_state": ["The learned potential PET-MAD, first guess at the structure, which DFT may not use (8 atoms): 10 s on 4 vCPUs (Intel Xeon).", "r²SCAN single point, 3 runs (8 atoms): from 9 s (168 k-points, light settings) to 14 s (54 k-points, spin-polarised) on 4 vCPUs (AMD EPYC), summing to 36 s.", "r²SCAN single point (8 atoms, 480 k-points): 14 s on 16 vCPUs (AMD EPYC).", "r²SCAN relaxation (8 atoms, 240 k-points, 5 steps): 12 s on 16 vCPUs (AMD EPYC).", "r²SCAN single point with band energies (8 atoms, 240 k-points, bands at 356 k-points): 20 s on 16 vCPUs (AMD EPYC).", "r²SCAN single point with density of states (8 atoms, 96 k-points, 768-point k-mesh for the density of states): 12 s on 16 vCPUs (AMD EPYC).", "r²SCAN+SOC single point with density of states (8 atoms, 96 k-points, 768-point k-mesh for the density of states): 42 s on 16 vCPUs (AMD EPYC).", "Together these used 30 vCPU-minutes."]}}